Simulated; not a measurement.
{"formula": "Mg2FeH6", "space_group": "Fm-3m", "property": "infrared spectrum", "method": {"name": "r²SCAN, from the harmonic vibrations at Γ and the Born charges", "program": "dft", "known_error": "In our tests of r²SCAN on 200 measured infrared and Raman lines of 41 crystals, half of the frequencies were within 1.6% and nine in ten within 7%, soft ones worst, but no intensity was compared with a measurement."}, "notes": ["By symmetry, the optical modes are A1g + Eg + 2T2g, seen in Raman spectra alone; 3T1u, seen in infrared spectra alone; and T1g + T2u, seen in neither.", "Only a few kinds of bond are examined in naming a mode's motion, so it may also stretch others.", "The lines are at their harmonic, transverse frequencies. Stability away from Γ wasn't calculated. Intensities are areas, averaged over directions and for a mole of the formula as it's written. A relative one has the largest as 100, and is null where symmetry forbids the line. Only the main shares of the kinetic energy are given.", "The remaining notes are on the crystal's structure and ground state.", "The gap in r²SCAN is typically 20 to 30% too narrow, by our tests."], "values": {"infrared_active_lines": 3, "strongest_line_cm-1": 1856, "its_intensity_km_per_mol": 2656, "total_intensity_km_per_mol": 4605, "highest_polar_longitudinal_frequency_cm-1": 1896, "lines": [{"frequency_cm-1": 195, "symmetry": "T1g", "relative_intensity": null, "raman_active": false, "kinetic_energy": "H 100%", "motion": "turns FeH₆ groups"}, {"frequency_cm-1": 212, "symmetry": "T1u", "relative_intensity": 72, "raman_active": false, "kinetic_energy": "Mg 56%, Fe 42%"}, {"frequency_cm-1": 236, "symmetry": "T2g", "relative_intensity": null, "raman_active": true, "kinetic_energy": "Mg 100%"}, {"frequency_cm-1": 843, "symmetry": "T2u", "relative_intensity": null, "raman_active": false, "kinetic_energy": "H 100%", "motion": "bends FeH₆ groups"}, {"frequency_cm-1": 924, "symmetry": "T1u", "relative_intensity": 1, "raman_active": false, "kinetic_energy": "H 96%", "motion": "bends FeH₆ groups"}, {"frequency_cm-1": 1041, "symmetry": "T2g", "relative_intensity": null, "raman_active": true, "kinetic_energy": "H 100%", "motion": "bends FeH₆ groups"}, {"frequency_cm-1": 1856, "symmetry": "T1u", "relative_intensity": 100, "raman_active": false, "kinetic_energy": "H 97%", "motion": "stretches Fe–H antisymmetrically"}, {"frequency_cm-1": 1917, "symmetry": "Eg", "relative_intensity": null, "raman_active": true, "kinetic_energy": "H 100%", "motion": "stretches Fe–H antisymmetrically"}, {"frequency_cm-1": 1971, "symmetry": "A1g", "relative_intensity": null, "raman_active": true, "kinetic_energy": "H 100%", "motion": "stretches Fe–H symmetrically"}]}, "structure": {"cell": {"a": 6.359}, "sites": [["Mg", "8c", 0.25, 0.25, 0.25], ["Fe", "4a", 0, 0, 0], ["H", "24e", 0.243, 0, 0]], "relaxed_in": "r²SCAN", "starting_structure": "a measured one, of the deuterated compound, from the Crystallography Open Database"}, "ground_state": {"method": "r²SCAN", "program": "dft", "energy_above_hull_meV_per_atom": 0, "magnetic_order": "none"}, "notes_on_the_results": {"notes": ["The Born charges, as means over directions and each element's atoms, are 2.10 for Mg, −2.85 for Fe and −0.23 for H. A line's dipole needn't follow from the mean Born charges, since their principal values run from −0.73 to 0.03 for H. A flat surface's strongest phonon polariton, at which the permittivity is −1, lies at 1889 cm⁻¹."]}, "run_times": {"this_property": ["r²SCAN DFPT Γ-point phonons, permittivity and Born charges with their ground state (9 atoms, 6×6×6 k-mesh, further k-points of its own for the field's response): 19 s on 4 vCPUs (AMD EPYC)."]}}